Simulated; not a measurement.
{"formula": "ZrNi5B2", "space_group": "Immm", "property": "optical response and colour of a metal", "method": {"name": "r²SCAN", "program": "dft", "known_error": "In our tests on 21 metals, its reflectance near 633 nm missed the measured one by 4 percentage points in the median, but by 19 to 28 in copper, TiN and AuAl₂, and in an earlier test by 38 in VN."}, "notes": ["The spectrum is that of independent particles, without local fields or spin–orbit coupling. The free electrons' damping isn't calculated, but taken as 0.1 eV. The transitions between bands are smeared by 0.1 eV, and their lifetimes, which would smooth peaks and dips, are left out.", "A reflectance is a flat surface's at normal incidence, and the colour is that of its mirror reflection in daylight. They and ε are means over polarisations. The film is free-standing and has that mean ε, and the sunlight is AM1.5G. The sphere is far smaller than the wavelength, and a value for a range is a mean over photon energy.", "The lowest plasmon is taken as the first energy at which ε₁ rises through zero with an ε₂ under 2, or under 5 if that zero is sharp. The strongest peak of energy loss can lie far higher. Over 8 eV ε₁ often grazes zero, so the plasmon can be many eV wide, and another zero could have counted. Its energy hasn't been tested against measurement."], "values": {"unscreened_plasma_energy_of_free_electrons_eV": 4.02, "least_unscreened_plasma_energy_over_polarisations_eV": 3.0, "polarisation_of_plasmon_and_onset": "along b", "lowest_plasmon_eV": 10.02, "interband_onset_eV": null, "reflectance_percent": {"450 nm": 60, "550 nm": 64, "633 nm": 63, "650 nm": 64}, "permittivity_at_633_nm": {"ε1": -7.2, "ε2": 26}, "interband_ε2": {"0.5 eV": 70, "0.75 eV": 66, "1 eV": 62, "1.25 eV": 40, "1.5 eV": 35, "2 eV": 26, "3 eV": 11, "5 eV": 7.2}, "plasmonic_quality_−ε1/ε2_at_633_nm": 0.27, "colour_CIELAB": {"L*": 83, "a*": -1, "b*": 3, "C*": 3}, "sunlight_absorbed_by_an_opaque_piece_percent": 35, "daylight_through_a_10_nm_film_percent": 19, "width_of_hyperbolic_range_eV": 0.0, "absorption_of_a_small_sphere_in_water_um2_per_um3": {"400 to 700 nm": 15, "700 to 1350 nm": 3.7}, "mean_interband_ε2_from_800_to_2500_nm": 54}, "structure": {"cell": {"a": 3.388, "b": 6.099, "c": 8.08}, "sites": [["Zr", "2a", 0, 0, 0], ["Ni", "2d", 0.5, 0, 0.5], ["Ni", "8l", 0, 0.1926, 0.3446], ["B", "4j", 0.5, 0, 0.2514]], "relaxed_in": "r²SCAN", "starting_structure": "a calculated one from the Alexandria database"}, "ground_state": {"method": "r²SCAN", "program": "dft", "energy_above_hull_meV_per_atom": 24, "magnetic_order": "none"}, "notes_on_the_results": {"notes": ["The free electrons' plasma energy is 4.02 eV (4.1 along a, 4.8 along b and 3.0 along c). The plasmon is given for light polarised along b, where the crystal conducts best. That polarisation's ε₁ first rises through zero at 0.70 eV, but with an ε₂ of 73 that is too damped to count as a plasmon. The lowest zero that is sharp, or has little loss, is the plasmon at 10.02 eV.", "Up to 8 eV, the mean ε₂ of the transitions between bands has a local peak of 69 at 0.6 eV. For light polarised along b, the ε₂ of the transitions between bands is already over 1 at 0.3 eV, the lowest energy that is looked at, so no onset is given. A clear window, in which it stays under 1 just above the plasmon, is looked for only where the plasmon lies under 5 eV.", "At 633 nm, depending on the polarisation, it reflects 58% along a, 67% along b and 65% along c, a contrast of 9 points.", "The absorption of a small sphere of it in water has no strong, clear peak between 0.5 and 5 eV, but rises to 66 μm² per μm³ by 5 eV. The sphere's plasmon needs ε₁ near −3.5 and a small ε₂.", "From 0.31 eV to 0.77 eV, ε₁ is negative for one polarisation and positive for another, and that is the widest of several such stretches. But to count as hyperbolic it has to be larger in size than ε₂ in both, and no such range is 0.05 eV wide. Within that stretch it comes nearest at 0.48 eV, where ε is −5.6 + 94i along a, −30 + 85i along b and 25 + 74i along c."]}, "run_times": {"this_property": ["r²SCAN single point with independent-particle optics (8 atoms, 864 k-points, 59 empty bands, k·p interpolation between the k-points): 14 min on 4 vCPUs (AMD EPYC)."]}}